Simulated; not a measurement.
{"formula": "K2Cd(CN)4", "space_group": "Fd-3m", "property": "relaxed structure and ground state", "method": {"name": "PBEsol", "program": "dft", "in_general": "The crystal is relaxed with density functional theory in a plane-wave PAW code, using PBEsol, a GGA functional, with spin. DFT starts from a learned potential's guess (PET-MAD or PET-OMat) where that lies near the starting structure, and from the starting structure too where the guess goes far. A few collinear magnetic orders are tried wherever a moment survives, and the relaxation keeps the starting symmetry unless such an order lowers it. All this is at 0 K, for perfectly ordered crystals, without zero-point energy, spin–orbit coupling, a Hubbard U or long-range dispersion forces."}, "structure": {"origin_choice": 2, "cell": {"a": 12.814}, "sites": [["K", "16c", 0, 0, 0], ["Cd", "8b", 0.375, 0.375, 0.375], ["C", "32e", 0.2767, 0.2767, 0.2767], ["N", "32e", 0.224, 0.224, 0.224]], "relaxed_in": "PBEsol", "starting_structure": "a calculated one from the Materials Project", "before_relaxation": {"space_group": "Fd-3m", "origin_choice": 2, "cell": {"a": 13.063}, "sites": [["K", "16c", 0, 0, 0], ["Cd", "8b", 0.375, 0.375, 0.375], ["C", "32e", 0.2767, 0.2767, 0.2767], ["N", "32e", 0.2249, 0.2249, 0.2249]]}}, "values": {"volume_Å3_per_atom": 23.91, "density_g_per_cm3": 1.86, "formation_energy_eV_per_atom": 0.003, "band_gap_eV": 5.96, "least_direct_gap_eV": 6.04, "magnetic_order": "none"}, "notes_on_the_results": {"notes": ["Relaxed K₂Cd(CN)₄: space group Fd-3m, 22 atoms in the primitive cell, 23.91 Å³ per atom, 1.86 g/cm³", "Neighbours: K has 6 N at 2.91 Å [KN₆ octahedron, angles 76 to 104°]. Cd has 4 C at 2.18 Å [CdC₄ tetrahedron]. C has 1 N at 1.17 Å and 1 Cd at 2.18 Å (N–C–Cd 180°). N has 1 C at 1.17 Å and 3 K at 2.91 Å.", "Formation energy: 0.003 eV per atom, from bcc K (space group Im-3m), hcp Cd (space group P6_3/mmc), graphite (space group P6_3/mmc) and N₂ molecules.", "Magnetism: no moments survive from a start with parallel spins.", "Band gap (PBEsol): 5.96 eV, indirect, from X to Γ. The least direct gap is 6.04 eV, at X."]}, "run_times": {"this_calculation": ["The learned potential PET-MAD, first guess at the structure, which DFT may not use (22 atoms): 13 s on 4 vCPUs (AMD EPYC).", "PBEsol single point, 2 runs (22 atoms): 14 s (4×4×4 k-mesh) and 33 s (16 k-points, spin-polarised) on 4 vCPUs (Intel Xeon).", "PBEsol relaxation (22 atoms, 16 k-points, 6 steps): 15 s on 4 vCPUs (Intel Xeon).", "PBEsol single point with band energies, 3 runs (22 atoms, 16 k-points): from 7 s (bands at 6 k-points) to 48 s (bands at 18 k-points) on 4 vCPUs (Intel Xeon), summing to 67 s.", "Together these used 9.5 vCPU-minutes."]}}